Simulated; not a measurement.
{"formula": "MgGeO3", "space_group": "C2/c", "property": "point defect", "of": {"defect": "Sb on Ge's site"}, "method": {"name": "r²SCAN supercell at one k-point, searched from several starting structures in PBEsol, relaxed in VASP, given its energies by single points in our DFT code, corrected for its size, and set against HSE06's band edges", "program": "VASP 6.6.1 for the supercells' structures, with our DFT code for their energies, our DFT code for the band edges and the permittivity, and pydefect 0.10.1 for the correction", "known_error": "Twenty donors' levels were 0.15 eV from measured ones on average, but the seven deeper than 0.1 eV were 0.4 off and the worst 1.4; formation energies were 0.5 eV off for Schottky and Frenkel pairs, nearly all in halides, and a like calculation of neutral oxygen vacancies was 0.8 eV off. All those tests but the oxygen vacancies' had VASP's energies for the supercells, and not our DFT code's. The cells weren't relaxed again in our DFT code, which would usually change the energies only slightly. A capture's relaxation and emission peak are more sensitive to that."}, "notes": ["Charges from +1 to −1 were calculated, in a supercell of 80 atoms whose images lie 10.0 Å apart. There, at one mean-value k-point, away from Γ, VASP relaxed nine defect structures with PBEsol, and then, with r²SCAN, the best at each charge that the defect held. A relaxation stops, often at its first step in the second functional, once it is predicted to gain under 4 meV more in the first or 8 meV in the second, and that gain is counted. One that runs out of steps may have up to 50 meV left. The size correction (after Kumagai and Oba) uses a static permittivity of 7.5 to 9.0 by axis.", "The remaining notes are on the crystal's structure and ground state.", "The gap in r²SCAN is typically 20 to 30% too narrow, by our tests."], "caution": "Some of these results are doubtful; see the notes after them.", "structure": {"cell": {"a": 9.604, "b": 8.931, "c": 5.163, "beta": 100.84}, "sites": [["Mg", "4e", 0, 0.0926, 0.25], ["Mg", "4e", 0, 0.7305, 0.25], ["Ge", "8f", 0.1997, 0.4052, 0.29], ["O", "8f", 0.116, 0.0904, 0.6309], ["O", "8f", 0.1172, 0.2566, 0.1182], ["O", "8f", 0.1389, 0.4302, 0.5981]], "relaxed_in": "r²SCAN", "starting_structure": "a measured one from the Crystallography Open Database"}, "values": {"host_band_gap_eV": 4.59, "stable_charges": [1, 0, -1], "transition_levels": [{"charges": "+1/0", "above_valence_band_eV": 3.15, "below_conduction_band_eV": 1.44}, {"charges": "0/-1", "above_valence_band_eV": 3.63, "below_conduction_band_eV": 0.96}], "formation_energy_with_fermi_level_at_valence_band_top_eV": {"+1": -0.91, "0": 2.25, "-1": 5.88}, "formation_energy_with_fermi_level_in_mid_gap_eV": 1.39, "growth_for_these_energies": {"favours_the_defect": "most", "chemical_potentials_from_elements_at_0_K_eV": {"Sb": -0.42, "Ge": -1.33}, "in_equilibrium_with": ["solid Mg₂GeO₄ from the Materials Project", "solid MgSb₂O₄ from the Materials Project", "solid MgSb₂O₆ from the Materials Project"]}, "unpaired_electrons": {"+1": 0, "0": 1, "-1": 0}, "capture_of_a_carrier": {"charge_before": 0, "captures": "hole", "zero_phonon_line_eV": 3.15, "relaxation_energy_eV": null, "mean_phonon_energy_meV": null, "huang_rhys_factor": null, "classical_barrier_to_nonradiative_capture_eV": null, "emission_peak_if_radiative_eV": null, "emission_width_at_300_K_eV": null}}, "ground_state": {"method": "r²SCAN", "program": "our DFT code", "energy_above_hull_meV_per_atom": 0, "magnetic_order": "none"}, "notes_on_the_results": {"notes": ["Aligned by the mean electrostatic potential, HSE06's valence-band top lies 0.84 eV below r²SCAN's, and its conduction-band bottom 0.30 eV above r²SCAN's, whose gap is 3.45 eV with the supercell's settings. Unless it is said below, a deep level stays put while those edges move, so its depth changes by that edge's shift.", "The formation energies and levels are from single points in our DFT code with r²SCAN, at the same k-point, on the structures that VASP relaxed: the perfect cell's and the defect's at charges of +1, 0 and −1. The elements' energies are our DFT code's too, as the chemical potentials are. The structures, the spins, the orbitals that decide which states count and the relaxation that follows a capture are VASP's. So are r²SCAN's own gap and band edges above, and the energy by which the perfect crystal traps a carrier, which therefore compares only roughly with the energies here.", "At a charge of +1, it has 4 O at 1.84 to 1.92 Å, where Ge had 4 O at 1.71 to 1.81 Å. At a charge of 0, with one unpaired electron and 84% of the atoms' spin on one Sb and three O, it has 4 O at 1.90 to 2.04 Å, where Ge had 4 O at 1.71 to 1.81 Å, and lies 0.3 Å off the site. At a charge of −1, it has 4 O at 1.92 to 2.12 Å, where Ge had 4 O at 1.71 to 1.81 Å, and lies 0.5 Å off the site.", "At a charge of 0 the defect can capture a hole from the valence-band top, which frees 3.15 eV. The energy that the atoms then give to phonons is too sensitive to the small forces that were left on the initial structure, so it isn't given, and nor is what follows from it. Any error in HSE06's gap passes into these energies. The hole is taken from its band's edge, though by this method it first traps itself in this crystal, by 0.70 eV, which would lower the zero-phonon line by as much.", "O₂ is taken as no richer than at 1000 K and 1 bar, and all else is at 0 K. With the Fermi level less than 0.91 eV above the valence-band top its energy is below zero, so it would form until it had pushed the Fermi level back.", "Only the nearest neighbours are listed, so longer bonds may be left out. HSE06 often makes so wide a gap too narrow, by a few tenths of an eV or, in the widest, by over 2 eV, so levels may lie further from one edge or both than is given, and one just inside the true gap may be missed. The edges' error also passes into the formation energies of charged states, and of those with a shallow or localised carrier."]}, "run_times": {"this_property": ["Our DFT code, r²SCAN single point, 5 runs: from 9 s (20 atoms, 48 k-points) to 79 s (80 atoms, 1 k-point, spin-polarised) on 4 vCPUs, summing to 3.2 min.", "Our DFT code, HSE06 single point with band energies (20 atoms, 30 k-points, bands at 1 k-point): 48 s on 16 vCPUs (AMD EPYC).", "Our DFT code, r²SCAN single point with band energies (20 atoms, 90 k-points, bands at 4 k-points): 15 s on 4 vCPUs (AMD EPYC).", "Our DFT code, r²SCAN DFPT Γ-point phonons, permittivity and Born charges with their ground state (20 atoms, 48 k-points, further k-points of its own for the field's response): 42 s on 16 vCPUs (AMD EPYC).", "pydefect, finite-size charge corrections, 10 runs: 2 to 3 s each on 4 vCPUs (Intel Xeon), summing to 22 s.", "Its runs, timed or not, include those on the perfect crystal, and any on an element, but not those behind its hull of competing phases."]}}